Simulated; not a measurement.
{"formula": "Ba2Mg(BO3)2", "space_group": "R-3m", "property": "point defect", "of": {"defect": "interstitial O"}, "method": {"name": "r²SCAN supercell at one k-point, searched from several starting structures in PBEsol, corrected for its size, and set against HSE06's band edges", "program": "VASP 6.6.1, with our DFT code for the band edges and the permittivity, and pydefect 0.10.1 for the correction", "known_error": "This sort of defect wasn't checked systematically, but donors' levels deeper than 0.1 eV were 0.4 eV from measured ones on average, and anion vacancies' 0.6 eV, and localised holes were up to 0.8 eV too deep; formation energies were 0.5 eV off for Schottky and Frenkel pairs, nearly all in halides, and a like calculation of neutral oxygen vacancies was 0.8 eV off."}, "notes": ["Charges from +2 to −2 were calculated, in a supercell of 66 atoms whose images lie 9.9 Å apart. There, at one mean-value k-point, away from Γ, VASP relaxed 17 defect structures with PBEsol, and then, with r²SCAN, the best at each charge that the defect held. A relaxation stops, often at its first step in the second functional, once it is predicted to gain under 4 meV more in the first or 8 meV in the second, and that gain is counted. One that runs out of steps may have up to 50 meV left. The size correction (after Kumagai and Oba) uses a static permittivity of 10.7 to 12.5 by axis.", "The remaining notes are on the crystal's structure and ground state.", "The gap in r²SCAN is typically 20 to 30% too narrow, by our tests."], "caution": "Some of these results are doubtful; see the notes after them.", "structure": {"cell": {"a": 5.352, "c": 16.563}, "sites": [["Ba", "6c", 0, 0, 0.2238], ["Mg", "3a", 0, 0, 0], ["B", "6c", 0, 0, 0.4101], ["O", "18h", 0.1495, 0.8505, 0.5908]], "relaxed_in": "r²SCAN", "starting_structure": "a measured one from the Crystallography Open Database"}, "values": {"host_band_gap_eV": 6.61, "stable_charges": [0, -1, -2], "further_charges_may_be_stable": true, "transition_levels": [{"charges": "0/-1", "above_valence_band_eV": null, "below_conduction_band_eV": null}, {"charges": "-1/-2", "above_valence_band_eV": 2.28, "below_conduction_band_eV": 4.32, "kind": "hole localised at the defect"}], "formation_energy_with_fermi_level_at_valence_band_top_eV": {"+2": 3.22, "0": 2.69, "-1": 4.65, "-2": 6.93}, "formation_energy_with_fermi_level_in_mid_gap_eV": 0.32, "growth_for_these_energies": {"favours_the_defect": "most", "chemical_potentials_from_elements_at_0_K_eV": {"O": -1.1}, "in_equilibrium_with": ["O₂ gas at 1000 K and 1 bar"]}, "opposite_growth": {"chemical_potentials_from_elements_at_0_K_eV": {"O": -4.78}, "in_equilibrium_with": ["solid MgO from the Materials Project", "solid Ba₃(BO₃)₂ from our own calculations", "solid BaB₆ from the Materials Project"], "adds_to_formation_energy_eV": 3.68}, "unpaired_electrons": {"0": 0, "-1": 1, "-2": 0}, "capture_of_a_carrier": {"charge_before": -1, "captures": "electron", "zero_phonon_line_eV": 4.32, "relaxation_energy_eV": 1.34, "mean_phonon_energy_meV": 91, "huang_rhys_factor": 14.7, "classical_barrier_to_nonradiative_capture_eV": 1.66, "emission_peak_if_radiative_eV": 2.98, "emission_width_at_300_K_eV": 0.85}}, "ground_state": {"method": "r²SCAN", "program": "our DFT code", "energy_above_hull_meV_per_atom": 0, "magnetic_order": "none"}, "notes_on_the_results": {"notes": ["Aligned by the mean electrostatic potential, HSE06's valence-band top lies 0.86 eV below r²SCAN's, and its conduction-band bottom 0.24 eV above r²SCAN's, whose gap is 5.50 eV with the supercell's settings. Unless it is said below, a deep level stays put while those edges move, so its depth changes by that edge's shift.", "The level (0/−1) isn't settled, since if the localised hole comes out too deep, it comes out too near the valence band. The crossing (0/−2) doesn't depend on that, and lies 2.12 eV above the valence-band top. At the level (−1/−2) the hole is localised on a pair of O that were 2.28 Å apart. Its energy is taken from the orbital that it empties, in the distorted cell with that orbital filled, since r²SCAN would spread it out, and moves with the valence-band top from r²SCAN to HSE06. No positive state was found to be stable in the gap (though the crossing (+2/0) lies only 0.27 eV inside the valence band).", "At a charge of −2, it has 2 B at 1.48 Å. At a charge of 0, it has 1 O at 1.50 Å and 1 B at 1.53 Å. At a charge of −1 the defect has the localised hole. It is shared by two O, which close from 2.28 to 2.10 Å and hold 46% and 34% of its orbital.", "At a charge of +2 it or the atoms near it can rearrange, but the best such structure that was found misses being stable by 0.54 eV where it comes nearest: it has 2 O at 1.50 Å.", "From its element at 0 K, whatever else that would form, it costs 1.10 eV less.", "At a charge of −1 the defect can capture an electron from the conduction-band bottom, which frees 4.32 eV. The atoms then move, by 2.7 amu^½ Å in mass-weighted distance, and give 1.34 eV to phonons, so the emission peaks at 2.98 eV. Of that relaxation, 0.41 eV is the correction for the cell's size, mostly for the ions' polarisation beyond it. The motion and its forces are only those within the cell. By the forces that set off that motion, the phonons' mean energy is 91 meV, and so the Huang–Rhys factor is 15. That makes the band 0.82 eV wide at half its height in the cold, and 0.85 eV at 300 K. The two states' parabolas cross 1.7 eV up, which is the classical barrier to capture without light. Any error in HSE06's gap passes into these energies. Stiff modes rule the phonons' mean energy, so the Huang–Rhys factor is a lower bound. The electron is taken from its band's edge, though by this method it first traps itself in this crystal, by 0.84 eV, which would lower the zero-phonon line by as much. In our tests in GaN, this method's emission peaks were 0.15 to 0.9 eV too low.", "At a charge of +1, r²SCAN's own state would be stable. It is left out, since this method can't put a further hole's energy on the same footing as the trapped first one's, so the defect may well turn positive.", "These further numbers aren't settled. A state at a charge of +1 isn't counted, since this method can't put a further, loosely held hole on the same footing as the trapped first one. If it is counted, then by r²SCAN's own states, at +2, +1, 0, −1 and −2, without the trapped one, (+1/0) lies 0.56 eV above the valence-band top.", "By this method a hole also traps itself in the perfect crystal, by 0.44 eV, so no more than the rest of its depth binds it to the defect.", "These numbers aren't settled, and are only for information. Counted from the valence-band top, the runs put the level (0/−1) at 1.96 eV.", "O₂ is taken as no richer than at 1000 K and 1 bar, and all else is at 0 K. With the Fermi level less than 3.14 eV below the conduction-band bottom its energy is below zero, so it would form until it had pushed the Fermi level back.", "The charge −1 is stable by only 0.16 eV, which is within this method's error, so it may not be stable at all. Only its likeliest places were calculated, so a lower one may have been missed. Only the nearest neighbours are listed, so longer bonds may be left out. HSE06 often makes so wide a gap too narrow, by a few tenths of an eV or, in the widest, by over 2 eV, so levels may lie further from one edge or both than is given, and one just inside the true gap may be missed. The edges' error also passes into the formation energies of charged states, and of those with a shallow or localised carrier."]}, "run_times": {"this_property": ["Our DFT code, r²SCAN single point (11 atoms, 108 k-points): 3 s on 4 vCPUs (AMD EPYC 9R45).", "Our DFT code, HSE06 single point with band energies (11 atoms, 50 k-points, bands at 1 k-point): 16 s on 16 vCPUs (AMD EPYC).", "Our DFT code, r²SCAN single point with band energies (11 atoms, 196 k-points, bands at 4 k-points): 7 s on 4 vCPUs (AMD EPYC).", "Our DFT code, r²SCAN DFPT Γ-point phonons, permittivity and Born charges with their ground state (11 atoms, 108 k-points, further k-points of its own for the field's response): 48 s on 4 vCPUs (Intel Xeon 6975P-C).", "pydefect, finite-size charge corrections, 25 runs: 2 to 6 s each on 4 vCPUs, summing to 66 s.", "Its runs, timed or not, include those on the perfect crystal, and any on an element, but not those behind its hull of competing phases."]}}